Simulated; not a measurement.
{"series": "dissociative adsorption, as the site's atoms change (reaction: Ge₂H₆(g) → GeH₃* + GeH₃*; crystal: Si; face: (001)-2×1; cover of the other sites: H; site: neighbouring atoms of two dimers in one row)", "what_changes": "the site's atoms", "about": "These values are gathered from the members' own records, and the series may have further members that aren't given here. A pair of members is compared in the methods that have both. The methods disagree on it if two put it in opposite orders, each by more than any stated margin, and it's otherwise too close to tell if one is within that margin. Signs are counted likewise. A percentage is null where the mean size is within the margin. Agreement between methods doesn't show that they're right.", "quantities": [{"quantity": "the barrier from the lowest earlier minimum on the surface to the saddle, in eV", "methods_and_checks": ["Plane-wave PAW DFT on slabs in the DFT code, with no zero-point terms. A learned potential proposed the structures, r²SCAN+rVV10 converged them, and any other method is a single point on those. This sort of step missed our check against measurements. Against 3 measured activation energies of hydrides' and HCl's sticking on Si(001) and Ge(001), with zero-point terms added and the lowest of our mechanisms for each, r²SCAN+rVV10 was off by 0.33 eV on average (98% of their mean size), and too low in each. On the same structures the error was 0.26 eV (77%) in HSE06-D3(BJ), 0.21 eV (62%) in rev-vdW-DF2, 0.19 eV (57%) in RPBE. An apparent activation energy of sticking is only a rough measure of the saddle's energy from the gas. RPBE has no dispersion term, so can put a state that dispersion binds, as it does a large adsorbed molecule, far too high. The methods' agreement is therefore also counted without it."], "members": [{"member": "at neighbouring atoms of two dimers in one row (bare Ge and bare Ge)", "r²SCAN+rVV10": 0.52, "HSE06-D3(BJ)": 0.58, "rev-vdW-DF2": 0.55, "RPBE": 0.65}, {"member": "at neighbouring atoms of two dimers in one row (bare Si and bare Ge)", "r²SCAN+rVV10": 0.57, "HSE06-D3(BJ)": 0.59, "rev-vdW-DF2": 0.58, "RPBE": 0.82}, {"member": "at neighbouring atoms of two dimers in one row (bare Si and bare Si)", "note": "Its own record lists a doubt.", "r²SCAN+rVV10": 0.5, "HSE06-D3(BJ)": 0.55, "rev-vdW-DF2": 0.31, "RPBE": 0.4}], "agreement": {"margin": 0.03, "all methods but RPBE": {"on_each_member's_sign": {"agree": 3, "disagree": 0}, "on_each_pair's_order": {"agree": 1, "disagree": 0, "too_close_to_tell": 2}}, "all methods": {"on_each_member's_sign": {"agree": 3, "disagree": 0}, "on_each_pair's_order": {"agree": 1, "disagree": 0, "too_close_to_tell": 2}}, "HSE06-D3(BJ) against r²SCAN+rVV10": {"on_each_member's_sign": {"agree": 3, "disagree": 0}, "on_each_pair's_order": {"agree": 1, "disagree": 0, "too_close_to_tell": 2}, "mean_difference": 0.0433, "mean_absolute_difference_as_percent_of_the_mean_size": 8.2, "mean_absolute_difference_in_changes_between_members_as_percent_of_their_mean_size": 57.1}, "rev-vdW-DF2 against r²SCAN+rVV10": {"on_each_member's_sign": {"agree": 3, "disagree": 0}, "on_each_pair's_order": {"agree": 1, "disagree": 0, "too_close_to_tell": 2}, "mean_difference": -0.05, "mean_absolute_difference_as_percent_of_the_mean_size": 14.5, "mean_absolute_difference_in_changes_between_members_as_percent_of_their_mean_size": 314.3}, "RPBE against r²SCAN+rVV10": {"on_each_member's_sign": {"agree": 3, "disagree": 0}, "on_each_pair's_order": {"agree": 2, "disagree": 0, "too_close_to_tell": 1}, "mean_difference": 0.0933, "mean_absolute_difference_as_percent_of_the_mean_size": 30.2, "mean_absolute_difference_in_changes_between_members_as_percent_of_their_mean_size": 500.0}}}, {"quantity": "the largest rise on the whole way from the reactants to the products, any desorption included, in eV", "methods_and_checks": ["Plane-wave PAW DFT on slabs in the DFT code, with no zero-point terms. A learned potential proposed the structures, r²SCAN+rVV10 converged them, and any other method is a single point on those. This sort of step missed our check against measurements. Against 3 measured activation energies of hydrides' and HCl's sticking on Si(001) and Ge(001), with zero-point terms added and the lowest of our mechanisms for each, r²SCAN+rVV10 was off by 0.33 eV on average (98% of their mean size), and too low in each. On the same structures the error was 0.26 eV (77%) in HSE06-D3(BJ), 0.21 eV (62%) in rev-vdW-DF2, 0.19 eV (57%) in RPBE. An apparent activation energy of sticking is only a rough measure of the saddle's energy from the gas. RPBE has no dispersion term, so can put a state that dispersion binds, as it does a large adsorbed molecule, far too high. The methods' agreement is therefore also counted without it."], "members": [{"member": "at neighbouring atoms of two dimers in one row (bare Ge and bare Ge)", "r²SCAN+rVV10": 0.52, "HSE06-D3(BJ)": 0.58, "rev-vdW-DF2": 0.55, "RPBE": 0.78}, {"member": "at neighbouring atoms of two dimers in one row (bare Si and bare Ge)", "r²SCAN+rVV10": 0.57, "HSE06-D3(BJ)": 0.59, "rev-vdW-DF2": 0.58, "RPBE": 0.82}, {"member": "at neighbouring atoms of two dimers in one row (bare Si and bare Si)", "note": "Its own record lists a doubt.", "r²SCAN+rVV10": 0.5, "HSE06-D3(BJ)": 0.55, "rev-vdW-DF2": 0.31, "RPBE": 0.72}], "agreement": {"margin": 0.03, "all methods but RPBE": {"on_each_member's_sign": {"agree": 3, "disagree": 0}, "on_each_pair's_order": {"agree": 1, "disagree": 0, "too_close_to_tell": 2}}, "all methods": {"on_each_member's_sign": {"agree": 3, "disagree": 0}, "on_each_pair's_order": {"agree": 1, "disagree": 0, "too_close_to_tell": 2}}, "HSE06-D3(BJ) against r²SCAN+rVV10": {"on_each_member's_sign": {"agree": 3, "disagree": 0}, "on_each_pair's_order": {"agree": 1, "disagree": 0, "too_close_to_tell": 2}, "mean_difference": 0.0433, "mean_absolute_difference_as_percent_of_the_mean_size": 8.2, "mean_absolute_difference_in_changes_between_members_as_percent_of_their_mean_size": 57.1}, "rev-vdW-DF2 against r²SCAN+rVV10": {"on_each_member's_sign": {"agree": 3, "disagree": 0}, "on_each_pair's_order": {"agree": 1, "disagree": 0, "too_close_to_tell": 2}, "mean_difference": -0.05, "mean_absolute_difference_as_percent_of_the_mean_size": 14.5, "mean_absolute_difference_in_changes_between_members_as_percent_of_their_mean_size": 314.3}, "RPBE against r²SCAN+rVV10": {"on_each_member's_sign": {"agree": 3, "disagree": 0}, "on_each_pair's_order": {"agree": 2, "disagree": 0, "too_close_to_tell": 1}, "mean_difference": 0.243, "mean_absolute_difference_as_percent_of_the_mean_size": 45.9, "mean_absolute_difference_in_changes_between_members_as_percent_of_their_mean_size": 57.1}}}, {"quantity": "the saddle's energy from the gas, in eV", "methods_and_checks": ["Plane-wave PAW DFT on slabs in the DFT code, with no zero-point terms. A learned potential proposed the structures, r²SCAN+rVV10 converged them, and any other method is a single point on those. This sort of step missed our check against measurements. Against 3 measured activation energies of hydrides' and HCl's sticking on Si(001) and Ge(001), with zero-point terms added and the lowest of our mechanisms for each, r²SCAN+rVV10 was off by 0.33 eV on average (98% of their mean size), and too low in each. On the same structures the error was 0.26 eV (77%) in HSE06-D3(BJ), 0.21 eV (62%) in rev-vdW-DF2, 0.19 eV (57%) in RPBE. An apparent activation energy of sticking is only a rough measure of the saddle's energy from the gas. RPBE has no dispersion term, so can put a state that dispersion binds, as it does a large adsorbed molecule, far too high. The methods' agreement is therefore also counted without it."], "members": [{"member": "at neighbouring atoms of two dimers in one row (bare Ge and bare Ge)", "r²SCAN+rVV10": 0.05, "HSE06-D3(BJ)": -0.1, "rev-vdW-DF2": -0.07, "RPBE": 0.78}, {"member": "at neighbouring atoms of two dimers in one row (bare Si and bare Ge)", "r²SCAN+rVV10": 0.02, "HSE06-D3(BJ)": -0.13, "rev-vdW-DF2": -0.14, "RPBE": 0.71}, {"member": "at neighbouring atoms of two dimers in one row (bare Si and bare Si)", "note": "Its own record lists a doubt.", "r²SCAN+rVV10": 0.07, "HSE06-D3(BJ)": -0.11, "rev-vdW-DF2": -0.13, "RPBE": 0.72}], "agreement": {"margin": 0.03, "all methods but RPBE": {"on_each_member's_sign": {"agree": 0, "disagree": 2, "too_close_to_tell": 1}, "on_each_pair's_order": {"agree": 0, "disagree": 0, "too_close_to_tell": 3}}, "all methods": {"on_each_member's_sign": {"agree": 0, "disagree": 3}, "on_each_pair's_order": {"agree": 0, "disagree": 0, "too_close_to_tell": 3}}, "HSE06-D3(BJ) against r²SCAN+rVV10": {"on_each_member's_sign": {"agree": 0, "disagree": 2, "too_close_to_tell": 1}, "on_each_pair's_order": {"agree": 0, "disagree": 0, "too_close_to_tell": 3}, "mean_difference": -0.16, "mean_absolute_difference_as_percent_of_the_mean_size": 342.9, "mean_absolute_difference_in_changes_between_members_as_percent_of_their_mean_size": 60.0}, "rev-vdW-DF2 against r²SCAN+rVV10": {"on_each_member's_sign": {"agree": 0, "disagree": 2, "too_close_to_tell": 1}, "on_each_pair's_order": {"agree": 0, "disagree": 0, "too_close_to_tell": 3}, "mean_difference": -0.16, "mean_absolute_difference_as_percent_of_the_mean_size": 342.9, "mean_absolute_difference_in_changes_between_members_as_percent_of_their_mean_size": 160.0}, "RPBE against r²SCAN+rVV10": {"on_each_member's_sign": {"agree": 2, "disagree": 0, "too_close_to_tell": 1}, "on_each_pair's_order": {"agree": 0, "disagree": 0, "too_close_to_tell": 3}, "mean_difference": 0.69, "mean_absolute_difference_as_percent_of_the_mean_size": 1478.6, "mean_absolute_difference_in_changes_between_members_as_percent_of_their_mean_size": 160.0}}}, {"quantity": "the adsorption energy, in eV", "methods_and_checks": ["Plane-wave PAW DFT on slabs in the DFT code, with no zero-point terms. A learned potential proposed the structures, r²SCAN+rVV10 converged them, and any other method is a single point on those. This sort of step missed our check against measurements. Against 3 measured activation energies of hydrides' and HCl's sticking on Si(001) and Ge(001), with zero-point terms added and the lowest of our mechanisms for each, r²SCAN+rVV10 was off by 0.33 eV on average (98% of their mean size), and too low in each. On the same structures the error was 0.26 eV (77%) in HSE06-D3(BJ), 0.21 eV (62%) in rev-vdW-DF2, 0.19 eV (57%) in RPBE. An apparent activation energy of sticking is only a rough measure of the saddle's energy from the gas. RPBE has no dispersion term, so can put a state that dispersion binds, as it does a large adsorbed molecule, far too high. The methods' agreement is therefore also counted without it."], "members": [{"member": "at neighbouring atoms of two dimers in one row (bare Ge and bare Ge)", "r²SCAN+rVV10": -0.47, "HSE06-D3(BJ)": -0.68, "rev-vdW-DF2": -0.62, "RPBE": 0.13}, {"member": "at neighbouring atoms of two dimers in one row (bare Si and bare Ge)", "r²SCAN+rVV10": -0.55, "HSE06-D3(BJ)": -0.72, "rev-vdW-DF2": -0.72, "RPBE": -0.11}, {"member": "at neighbouring atoms of two dimers in one row (bare Si and bare Si)", "note": "Its own record lists a doubt.", "r²SCAN+rVV10": -0.43, "HSE06-D3(BJ)": -0.65, "rev-vdW-DF2": -0.45, "RPBE": 0.33}], "agreement": {"margin": 0.03, "all methods but RPBE": {"on_each_member's_sign": {"agree": 3, "disagree": 0}, "on_each_pair's_order": {"agree": 2, "disagree": 0, "too_close_to_tell": 1}}, "all methods": {"on_each_member's_sign": {"agree": 1, "disagree": 2}, "on_each_pair's_order": {"agree": 2, "disagree": 0, "too_close_to_tell": 1}}, "HSE06-D3(BJ) against r²SCAN+rVV10": {"on_each_member's_sign": {"agree": 3, "disagree": 0}, "on_each_pair's_order": {"agree": 2, "disagree": 0, "too_close_to_tell": 1}, "mean_difference": -0.2, "mean_absolute_difference_as_percent_of_the_mean_size": 41.4, "mean_absolute_difference_in_changes_between_members_as_percent_of_their_mean_size": 41.7}, "rev-vdW-DF2 against r²SCAN+rVV10": {"on_each_member's_sign": {"agree": 3, "disagree": 0}, "on_each_pair's_order": {"agree": 3, "disagree": 0}, "mean_difference": -0.113, "mean_absolute_difference_as_percent_of_the_mean_size": 23.4, "mean_absolute_difference_in_changes_between_members_as_percent_of_their_mean_size": 125.0}, "RPBE against r²SCAN+rVV10": {"on_each_member's_sign": {"agree": 1, "disagree": 2}, "on_each_pair's_order": {"agree": 3, "disagree": 0}, "mean_difference": 0.6, "mean_absolute_difference_as_percent_of_the_mean_size": 124.1, "mean_absolute_difference_in_changes_between_members_as_percent_of_their_mean_size": 266.7}}}, {"quantity": "the reaction energy, in eV", "methods_and_checks": ["Plane-wave PAW DFT on slabs in the DFT code, with no zero-point terms. A learned potential proposed the structures, r²SCAN+rVV10 converged them, and any other method is a single point on those. This sort of step missed our check against measurements. Against 3 measured activation energies of hydrides' and HCl's sticking on Si(001) and Ge(001), with zero-point terms added and the lowest of our mechanisms for each, r²SCAN+rVV10 was off by 0.33 eV on average (98% of their mean size), and too low in each. On the same structures the error was 0.26 eV (77%) in HSE06-D3(BJ), 0.21 eV (62%) in rev-vdW-DF2, 0.19 eV (57%) in RPBE. An apparent activation energy of sticking is only a rough measure of the saddle's energy from the gas. RPBE has no dispersion term, so can put a state that dispersion binds, as it does a large adsorbed molecule, far too high. The methods' agreement is therefore also counted without it."], "members": [{"member": "at neighbouring atoms of two dimers in one row (bare Ge and bare Ge)", "r²SCAN+rVV10": -2.41, "HSE06-D3(BJ)": -2.68, "rev-vdW-DF2": -2.3, "RPBE": -1.64}, {"member": "at neighbouring atoms of two dimers in one row (bare Si and bare Ge)", "r²SCAN+rVV10": -2.57, "HSE06-D3(BJ)": -2.83, "rev-vdW-DF2": -2.51, "RPBE": -1.85}, {"member": "at neighbouring atoms of two dimers in one row (bare Si and bare Si)", "note": "Its own record lists a doubt.", "r²SCAN+rVV10": -2.72, "HSE06-D3(BJ)": -2.98, "rev-vdW-DF2": -2.71, "RPBE": -2.05}], "agreement": {"margin": 0.03, "all methods but RPBE": {"on_each_member's_sign": {"agree": 3, "disagree": 0}, "on_each_pair's_order": {"agree": 3, "disagree": 0}}, "all methods": {"on_each_member's_sign": {"agree": 3, "disagree": 0}, "on_each_pair's_order": {"agree": 3, "disagree": 0}}, "HSE06-D3(BJ) against r²SCAN+rVV10": {"on_each_member's_sign": {"agree": 3, "disagree": 0}, "on_each_pair's_order": {"agree": 3, "disagree": 0}, "mean_difference": -0.263, "mean_absolute_difference_as_percent_of_the_mean_size": 10.3, "mean_absolute_difference_in_changes_between_members_as_percent_of_their_mean_size": 3.2}, "rev-vdW-DF2 against r²SCAN+rVV10": {"on_each_member's_sign": {"agree": 3, "disagree": 0}, "on_each_pair's_order": {"agree": 3, "disagree": 0}, "mean_difference": 0.06, "mean_absolute_difference_as_percent_of_the_mean_size": 2.3, "mean_absolute_difference_in_changes_between_members_as_percent_of_their_mean_size": 32.3}, "RPBE against r²SCAN+rVV10": {"on_each_member's_sign": {"agree": 3, "disagree": 0}, "on_each_pair's_order": {"agree": 3, "disagree": 0}, "mean_difference": 0.72, "mean_absolute_difference_as_percent_of_the_mean_size": 28.1, "mean_absolute_difference_in_changes_between_members_as_percent_of_their_mean_size": 32.3}}}]}